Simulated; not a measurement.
{"formula": "Ru2Ge3", "space_group": "P-4c2", "property": "relaxed structure and ground state", "method": {"name": "PBE0", "program": "dft", "in_general": "The crystal is relaxed with density functional theory in a plane-wave PAW code, using PBE0, a hybrid functional with a quarter of exact exchange, with spin. DFT starts from a learned potential's guess (PET-MAD or PET-OMat) where that lies near the starting structure, and from the starting structure too where the guess goes far. A few collinear magnetic orders are tried wherever a moment survives, and the relaxation keeps the starting symmetry unless such an order lowers it. All this is at 0 K, for perfectly ordered crystals, without zero-point energy, spin–orbit coupling, a Hubbard U or long-range dispersion forces. Here r²SCAN relaxes each crystal first and searches its magnetic orders. PBE0 then relaxes it again on a coarser k-mesh, and its energy is corrected to the usual mesh by the change that r²SCAN shows between the two. In HSE06, where we tested it, that leaves an error of about 2 meV per atom in an insulator, and up to 20 in a metal. Where both functionals give a crystal no moments and a gap of over 0.15 eV, and r²SCAN shows that the coarser mesh displaces its structure, that is corrected in the same way.", "caveats": ["PBE0 is meant for wide gaps. In our tests, those that it put under 5 eV were 0.5 eV too wide on average, though ZnO's and AgCl's were a little too narrow."]}, "values": {"volume_Å3_per_atom": 15.02, "density_g_per_cm3": 9.29, "formation_energy_eV_per_atom": -0.521, "band_gap_eV": 1.41, "least_direct_gap_eV": 1.41, "magnetic_order": "none"}, "structure": {"cell": {"a": 5.705, "c": 9.227}, "sites": [["Ru", "2a", 0, 0, 0.25], ["Ru", "2d", 0.5, 0.5, 0], ["Ru", "4i", 0, 0.5, 0.1231], ["Ge", "4e", 0.3264, 0.3264, 0.25], ["Ge", "8j", 0.1509, 0.2816, 0.9148]], "relaxed_in": "PBE0", "starting_structure": "a calculated one from the Materials Project", "before_relaxation": {"space_group": "P-4c2", "cell": {"a": 5.739, "c": 9.28}, "sites": [["Ru", "2a", 0, 0, 0.25], ["Ru", "2d", 0.5, 0.5, 0], ["Ru", "4i", 0, 0.5, 0.1235], ["Ge", "4e", 0.3267, 0.3267, 0.25], ["Ge", "8j", 0.1515, 0.2824, 0.9144]]}}, "notes_on_the_results": {"notes": ["Relaxed Ru₂Ge₃: space group P-4c2, 20 atoms in the primitive cell, 15.02 Å³ per atom, 9.29 g/cm³", "Neighbours: Ru1 has 6 Ge (4 at 2.37 and 2 at 2.63 Å) and 4 Ru at 3.08 Å. Ru2 has 8 Ge (4 at 2.48 and 4 at 2.70 Å) and 4 Ru at 3.07 Å. Ru3 has 8 Ge (6 at 2.41 to 2.58 and 2 at 3.09 Å) and 4 Ru (2 at 3.07 and 2 at 3.08 Å). Ge1 has 5 Ru (2 at 2.41, 1 at 2.63 and 2 at 2.70 Å) and 3 Ge (1 at 2.80 and 2 at 2.88 Å). Ge2 has 5 Ru (4 at 2.37 to 2.58 and 1 at 3.09 Å) and 4 Ge (1 at 2.88, 2 at 3.02 and 1 at 3.03 Å).", "Formation energy: −0.521 eV per atom, from hcp Ru (space group P6_3/mmc) and Ge (space group Fd-3m).", "Magnetism: no moments. No lower state with moments came from a search in r²SCAN, or from a start with high spins in PBE0.", "r²SCAN had relaxed the crystal to 15.26 Å³ per atom.", "Band gap (PBE0): 1.41 eV, direct, at Γ. On this structure r²SCAN's gap is 0.45 eV, and direct. PBE0 is meant for wide gaps. In our tests, those that it put under 5 eV were 0.5 eV too wide on average, though ZnO's and AgCl's were a little too narrow."]}, "run_times": {"this_calculation": ["r²SCAN single point, 4 runs (20 atoms): from 8 s (32 k-points) to 53 s (128 k-points) on 4 vCPUs, summing to 1.7 min.", "r²SCAN relaxation (20 atoms, 75 k-points, 5 steps): 21 s on 4 vCPUs (Intel Xeon 6975P-C).", "PBE0 single point, 2 runs (20 atoms): 51 s (32 k-points) and 55 s (75 k-points) on 16 vCPUs.", "PBE0 single point (20 atoms, 32 k-points, spin-polarised): 47 s on 32 vCPUs (AMD EPYC).", "PBE0 single point (20 atoms, 32 k-points, spin-polarised): 3.8 min on 32 vCPUs (Intel Xeon).", "PBE0 relaxation (20 atoms, 32 k-points, 6 steps): 2.3 min on 16 vCPUs (Intel Xeon).", "r²SCAN single point with band energies (20 atoms, 72 k-points, bands at 63 k-points): 23 s on 16 vCPUs (Intel Xeon).", "r²SCAN single point with band energies, 2 runs (20 atoms, 72 k-points): 14 s (bands at 5 k-points) and 18 s (bands at 13 k-points) on 4 vCPUs (AMD EPYC).", "PBE0 single point with band energies (20 atoms, 75 k-points, bands at 2 k-points): 2.0 min on 16 vCPUs (Intel Xeon).", "Together these used 4.4 vCPU-hours."]}}